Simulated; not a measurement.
{"formula": "Sr2Rh3IrGe4", "space_group": "P-4m2", "property": "electric field gradients and quadrupole couplings", "method": {"name": "r²SCAN", "program": "dft", "known_error": "These runs use's own PAW data, which differ from the ground state's."}, "notes": ["The gradients are for atoms at rest. Vzz is the tensor's principal value of largest size. A coupling is the size of eQVzz/h, for the isotope's tabulated quadrupole moment Q (Stone, IAEA, INDC(NDS)-0833, 2021). A site's number counts its element's sites in the structure's order.", "Spin–orbit coupling is left out, which can move the gradients at and beside Ir. In our tests it moved some heavy elements' by next to nothing, and Bi's in Bi₂Se₃ by over half."], "caution": "Some of these results are doubtful; see the notes after them.", "values": {"sites": {"Sr": {"Vzz_1e21_V_per_m2": -5.28, "asymmetry": 0.09, "isotope": "87Sr", "quadrupole_coupling_size_MHz": 39.0, "highest_NQR_line_MHz": 6.49}, "Rh1": {"Vzz_1e21_V_per_m2": -0.75, "asymmetry": 0.0}, "Rh2": {"Vzz_1e21_V_per_m2": -0.92, "asymmetry": 0.0}, "Rh3": {"Vzz_1e21_V_per_m2": -0.62, "asymmetry": 0.0}, "Ir": {"Vzz_1e21_V_per_m2": 3.77, "asymmetry": 0.0, "Vzz_axis": "along c", "isotope": "191Ir", "quadrupole_coupling_size_MHz": 74.4, "highest_NQR_line_MHz": 37.2}, "Ge1": {"Vzz_1e21_V_per_m2": 5.3, "asymmetry": 0.36, "isotope": "73Ge", "quadrupole_coupling_size_MHz": 25.1, "highest_NQR_line_MHz": 4.14}, "Ge2": {"Vzz_1e21_V_per_m2": 6.22, "asymmetry": 0.01, "isotope": "73Ge", "quadrupole_coupling_size_MHz": 29.5, "highest_NQR_line_MHz": 4.91}}}, "structure": {"cell": {"a": 4.194, "c": 10.846}, "sites": [["Sr", "2g", 0, 0.5, 0.2503], ["Rh", "1a", 0, 0, 0], ["Rh", "1b", 0.5, 0.5, 0], ["Rh", "1c", 0.5, 0.5, 0.5], ["Ir", "1d", 0, 0, 0.5], ["Ge", "2g", 0, 0.5, 0.6175], ["Ge", "2g", 0, 0.5, 0.8836]], "relaxed_in": "r²SCAN", "starting_structure": "a guess, made by putting other elements into another crystal's structure, and relaxing or resizing it with learned potentials"}, "ground_state": {"method": "r²SCAN", "program": "dft", "energy_above_hull_meV_per_atom": 0, "magnetic_order": "none"}, "notes_on_the_results": {"notes": ["By Löwdin's projections in the DFT code, Ir's d orbitals hold 8.09 electrons, and dxy + dx²−y² − (dxz + dyz)/2 − dz² is −0.15, with z along the axis of Vzz. These counts move charge from anions to cations, so they compare only between sites with like neighbours, and to about 0.03 electron. A positive imbalance makes Vzz more positive, but uneven p orbitals, which aren't counted, often outweigh it.", "The gradient at Ir is less sure than the known error says.", "At Sr, Rh1, Rh2, Rh3, Ge1 and Ge2, a coarser mesh of k-points may change the gradient by up to a quarter, or by 0.04 × 10²¹ V/m² where it is small."]}, "run_times": {"this_property": ["r²SCAN single point with electric field gradients (10 atoms, 2,000 k-points): 3.6 min on 4 vCPUs (Intel Xeon).", "r²SCAN single point with electric field gradients on a coarser k-mesh as a check (10 atoms, 968 k-points): 47 s on 4 vCPUs (Intel Xeon).", "r²SCAN single point (10 atoms, 432 k-points): 40 s on 4 vCPUs (AMD EPYC).", "Together these used 20 vCPU-minutes."]}}